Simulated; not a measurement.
{"formula": "Li2AgPaS4", "space_group": "P2/m", "property": "electric field gradients and quadrupole couplings", "method": {"name": "r²SCAN", "program": "dft", "known_error": "In our tests on 74 crystals, 83 quadrupole couplings of various elements lay typically 10% from the measured ones, and within 25% four times in five, though small ones can be far off."}, "notes": ["The gradients are for atoms at rest. Vzz is the tensor's principal value of largest size. A coupling is the size of eQVzz/h, for the isotope's tabulated quadrupole moment Q (Stone, IAEA, INDC(NDS)-0833, 2021). A site's number counts its element's sites in the structure's order.", "Spin–orbit coupling is left out, which can move the gradients at and beside Pa. In our tests it moved some heavy elements' by next to nothing, and Bi's in Bi₂Se₃ by over half.", "The remaining notes are on the crystal's structure and ground state.", "Few compounds of Pa have been made, so a missing competing phase is likelier than usual.", "r²SCAN puts Cu's and Ag's filled d levels too high, so such a compound's gap is typically 0.6 to 1.1 eV too narrow, and can close.", "With spin–orbit coupling a gap in r²SCAN is usually too narrow, so it needn't be nearer the real one than the gap without."], "caution": "Some of these results are doubtful; see the notes after them.", "values": {"sites": {"Li1": {"Vzz_1e21_V_per_m2": -0.113, "asymmetry": 0.24, "Vzz_axis": "towards a neighbouring S", "isotope": "7Li", "quadrupole_coupling_size_MHz": 0.109, "highest_NQR_line_MHz": 0.055}, "Li2": {"Vzz_1e21_V_per_m2": 0.025, "asymmetry": 0.55, "Vzz_axis": "at 80° to its shortest bond (to S)", "isotope": "7Li", "quadrupole_coupling_size_MHz": 0.024, "highest_NQR_line_MHz": 0.013}, "Ag": {"Vzz_1e21_V_per_m2": -1.69, "asymmetry": 0.39}, "Pa": {"Vzz_1e21_V_per_m2": null}, "S1": {"Vzz_1e21_V_per_m2": -3.25, "asymmetry": 0.01, "isotope": "33S", "quadrupole_coupling_size_MHz": 5.45, "highest_NQR_line_MHz": 2.72}, "S2": {"Vzz_1e21_V_per_m2": -0.35, "asymmetry": 0.94, "isotope": "33S", "quadrupole_coupling_size_MHz": 0.59, "highest_NQR_line_MHz": 0.336}}}, "structure": {"cell": {"a": 6.35, "b": 3.998, "c": 6.508, "beta": 107.31}, "sites": [["Li", "1a", 0, 0, 0], ["Li", "1e", 0.5, 0.5, 0], ["Ag", "1f", 0, 0.5, 0.5], ["Pa", "1g", 0.5, 0, 0.5], ["S", "2m", 0.2613, 0, 0.7556], ["S", "2n", 0.265, 0.5, 0.2529]], "relaxed_in": "r²SCAN", "starting_structure": "a calculated one from the Alexandria database"}, "ground_state": {"method": "r²SCAN", "program": "dft", "energy_above_hull_meV_per_atom": 30, "magnetic_order": "none"}, "notes_on_the_results": {"notes": ["In 10²¹ V/m², Vzz comes out as −28.7 (asymmetry 0.90) at Pa. That isn't given as a value, since the f shell may be partly filled, and this calculation can't be relied on for which of its orbitals are filled.", "Where the asymmetry is near 1, Vzz's sign and axis say little."]}, "run_times": {"this_property": ["r²SCAN single point with electric field gradients (8 atoms, 240 k-points): 49 s on 4 vCPUs (Intel Xeon)."]}}